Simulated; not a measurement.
{"formula": "Ba4Nb2O9", "space_group": "P6_3/m", "property": "point defect", "of": {"defect": "K on Ba's site", "site": ["Ba", "4f", "1/3", "2/3", 0.1351]}, "method": {"name": "DD-RSH-CAM supercell at one k-point, with the atoms held where r²SCAN left them after a search in PBEsol, and corrected for its size", "program": "VASP 6.6.1, with our DFT code for the band gap and the permittivities, and pydefect 0.10.1 for the correction", "known_error": "Four deep acceptors' levels were 0.4 to 1.2 eV deeper than measured."}, "notes": ["VASP then ran DD-RSH-CAM on three of the defect's structures and on the perfect cell, with the atoms held. Those are the states that were stable in r²SCAN or might become so, and the hybrid hasn't tested any other charge. The valence-band top is the perfect cell's highest level, moved by r²SCAN's step from its k-point to the true top, and the gap of 6.7 eV is DD-RSH-CAM's by our DFT code. DD-RSH-CAM's share of exact exchange falls from 100% at short range to 27% at long range, which is the inverse of the crystal's electronic permittivity, and is half way between at 0.4 Å. Where a band edge is made of d levels whose shell isn't full, DD-RSH-CAM's gap can be far too wide: by 1 to 3 eV in the monoxides from MnO to NiO (Liu et al., 2020, J. Phys.: Condens. Matter 32, 015502). In our tests it is 0.7 eV too wide in TiO₂, whose shell is empty, and in LiCoO₂, whose cobalt has no moment, it is 6.5 eV where HSE06 gives 4.2.", "This K has no valence electron left to give once the defect's charge is −1, so at +1 the further holes are on the host's atoms, some of which may have formed a new bond. Only the nearest neighbours are listed, so longer bonds may be left out.", "The remaining notes are on the crystal's structure and ground state.", "In a wide-gap oxide of Ti, V, Nb, Ta, Mo or W, the gap in r²SCAN is typically 0 to 15% below the measured edge of absorption, by our tests."], "caution": "Some of these results are doubtful; see the notes after them.", "values": {"host_band_gap_eV": 6.74, "stable_charges": [1, -1], "transition_levels": [{"charges": "+1/-1", "above_valence_band_eV": 2.15, "below_conduction_band_eV": 4.59}]}, "structure": {"cell": {"a": 6.089, "c": 16.547}, "sites": [["Ba", "2a", 0, 0, 0.25], ["Ba", "2b", 0, 0, 0], ["Ba", "4f", "1/3", "2/3", 0.1351], ["Nb", "4f", "1/3", "2/3", 0.6591], ["O", "6h", 0.4733, 0.0431, 0.25], ["O", "12i", 0.1101, 0.3553, 0.6088]], "relaxed_in": "r²SCAN", "starting_structure": "a calculated one from the Materials Project"}, "ground_state": {"method": "r²SCAN", "program": "our DFT code", "energy_above_hull_meV_per_atom": 0, "magnetic_order": "none"}, "notes_on_the_results": {"notes": ["Charges from +1 to −1 were calculated, in a supercell of 90 atoms whose images lie 10.5 Å apart. There, at one mean-value k-point, away from Γ, VASP relaxed ten defect structures with PBEsol, and then, with r²SCAN, the best at each charge that the defect held. A relaxation stops, often at its first step in the second functional, once it is predicted to gain under 4 meV more in the first or 8 meV in the second, and that gain is counted. One that runs out of steps may have up to 50 meV left. The size correction (after Kumagai and Oba) uses a static permittivity of 13 to 21 by axis. Of three sites it is on the one that is lowest at a charge of −1, by 0.22 and 0.40 eV in PBEsol. Its other charges were started only there, and on another site its levels may differ.", "As the Fermi level rises through the gap, the defect's charge goes from +1 to −1. (+1/−1) lies 2.15 eV above the valence-band top and 4.59 eV below the conduction-band bottom. It takes more than one electron at once (negative U), and there the charge 0 lies 0.20 eV higher.", "Counting from the valence-band top, the study from r²SCAN's energies, in HSE06's gap of 5.2 eV, has (+1/−1) at 1.11 eV. That puts (+1/−1) 4.05 eV below HSE06's conduction-band bottom.", "At a charge of −1, it has 6 O at 2.76 to 2.90 Å, where Ba had 6 O at 2.67 to 2.76 Å. At a charge of +1, it has 7 O at 2.60 to 3.17 Å, where Ba had 6 O at 2.67 to 2.76 Å, and lies 0.7 Å off the site, and 2 O atoms have moved 1.0 Å off their sites.", "At a charge of +1, DD-RSH-CAM leaves a force of 1.6 eV/Å, net of any in the perfect cell, on an atom, so that state might gain up to some tenths of an eV by relaxing."]}, "run_times": {"this_property": ["Our DFT code, r²SCAN DFPT permittivity and Born charges with their ground state (30 atoms, 32 k-points, further k-points of its own for the field's response): 26 s on 16 vCPUs (AMD EPYC).", "Our DFT code, RPA@r²SCAN dielectric matrix at one q-point with its ground state (30 atoms, 4 k-points, 2,217 empty bands, 100 eV screening cutoff): 2.6 min on 16 vCPUs (AMD EPYC).", "Our DFT code, DD-RSH-CAM single point (30 atoms, 18 k-points): 2.0 min on 16 vCPUs (AMD EPYC).", "Our DFT code, DD-RSH-CAM's screened stand-in single point with band energies (30 atoms, 18 k-points, bands at 1 k-point): 2.1 min on 16 vCPUs (AMD EPYC).", "Our DFT code, r²SCAN single point (30 atoms, 32 k-points): 15 s on 4 vCPUs (AMD EPYC).", "Our DFT code, HSE06 single point with band energies (30 atoms, 18 k-points, bands at 1 k-point): 1.8 min on 16 vCPUs (AMD EPYC).", "Our DFT code, r²SCAN single point with band energies (30 atoms, 50 k-points, bands at 4 k-points): 17 s on 4 vCPUs (AMD EPYC).", "Our DFT code, r²SCAN DFPT Γ-point phonons, permittivity and Born charges with their ground state (30 atoms, 32 k-points, further k-points of its own for the field's response): 1.8 min on 16 vCPUs (AMD EPYC).", "pydefect, finite-size charge corrections, 11 runs: 2 to 3 s each on 4 vCPUs, summing to 29 s.", "Its runs, timed or not, include those on the perfect crystal, and the semilocal search for the defect's structures."]}}